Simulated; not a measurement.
{"formula": "Sn3SbSe6", "space_group": "P2_1/m", "property": "band gap", "method": {"name": "HSE06, without phonons or spin–orbit coupling, but for the values that name the coupling", "program": "dft", "known_error": "In our tests HSE06 closed several narrow gaps, of up to 0.3 eV, and an optical one of 0.75 eV. A zero can also be false where the real crystal has a lower symmetry."}, "notes": ["The calculation keeps the crystal's symmetry, so it could miss a gap that needs orbitals or charges to order, or atoms to pair."], "structure": {"cell": {"a": 10.097, "b": 3.952, "c": 13.768, "beta": 99.49}, "sites": [["Sn", "2e", 0.0653, 0.25, 0.2877], ["Sn", "2e", 0.4236, 0.25, 0.819], ["Sn", "2e", 0.6451, 0.25, 0.572], ["Sb", "2e", 0.8356, 0.25, 0.0484], ["Se", "2e", 0.3357, 0.25, 0.2882], ["Se", "2e", 0.3504, 0.25, 0.0095], ["Se", "2e", 0.3765, 0.25, 0.5687], ["Se", "2e", 0.765, 0.25, 0.239], ["Se", "2e", 0.9131, 0.25, 0.5726], ["Se", "2e", 0.9542, 0.25, 0.8699]], "relaxed_in": "r²SCAN+rVV10", "starting_structure": "a calculated one from the Alexandria database"}, "values": {"band_gap_eV": 0.0, "band_gap_with_spin_orbit_eV": 0.0}, "ground_state": {"method": "r²SCAN+rVV10", "program": "dft", "energy_above_hull_meV_per_atom": 41, "band_gap_eV": 0.0, "band_gap_with_spin_orbit_eV": 0.0, "magnetic_order": "none"}, "notes_on_the_results": {"notes": ["When HSE06 is made self-consistent with spin–orbit coupling, there is still no gap."]}, "run_times": {"this_property": ["HSE06 single point with band energies (20 atoms, 30 k-points, bands at 9 k-points): 32 s on 32 vCPUs (AMD EPYC).", "r²SCAN+SOC single point with band energies (20 atoms, 60 k-points, with a search for the band edges over many further k-points): 56 s on 16 vCPUs (AMD EPYC).", "HSE06+SOC single point with band energies (20 atoms, 30 k-points, bands at 3 k-points): 18 min on 8 vCPUs (AMD EPYC).", "r²SCAN single point (20 atoms, 20 k-points): 16 s on 4 vCPUs (AMD EPYC).", "r²SCAN single point (20 atoms, 160 k-points): 19 s on 16 vCPUs (AMD EPYC).", "r²SCAN single point with band energies (20 atoms, 84 k-points, bands at 138 k-points): 48 s on 16 vCPUs (AMD EPYC).", "Together these used 3.3 vCPU-hours."]}}